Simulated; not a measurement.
{"formula": "Sc2RuAl3", "space_group": "P6_3/mmc", "property": "Bader charges", "method": {"name": "r²SCAN, with Bader's analysis of the density", "program": "our DFT code", "known_error": "In our tests on over 100 crystals, our DFT code's and VASP's mean charges of an element differed by 0.01 e in the median, and by about 0.3 e at most, in perchlorates, where our DFT code's match a calculation with all the electrons."}, "notes": ["A Bader charge is not an oxidation state: in a salt it's usually smaller, and in an alloy it also counts how the atoms share the space.", "Our own script averages the atoms' charges, and gives any maximum of the density on a bond between two like atoms of a non-metal or metalloid to those atoms.", "Electrons between the atoms, as in an electride, count as an atom's unless the density has a maximum there."], "caution": "The crystal's structure or ground state is in some doubt; see the notes after the results.", "values": {"mean_charges_e": {"Sc": 1.48, "Ru": -3.97, "Al": 0.34}, "mean_basin_volumes_Å3": {"Sc": 12.0, "Ru": 34.4, "Al": 14.8}}, "structure": {"cell": {"a": 5.276, "c": 8.539}, "sites": [["Sc", "4f", "1/3", "2/3", 0.0549], ["Ru", "2a", 0, 0, 0], ["Al", "6h", 0.8353, 0.6706, 0.25]], "relaxed_in": "r²SCAN", "starting_structure": "a calculated one from the Materials Project"}, "ground_state": {"method": "r²SCAN", "program": "our DFT code", "energy_above_hull_meV_per_atom": 0, "magnetic_order": "ferromagnetic", "kind_of_order_is_decided_in_this_method": false}, "notes_on_the_results": {"notes": ["The remaining notes are on the crystal's structure and ground state.", "The magnetic order is undecided, since the lowest states are too close to rank with confidence. DFT often gives a metal weak moments that the real one lacks, so this one's may not be real."]}, "run_times": {"this_property": ["Our DFT code, r²SCAN single point with Bader charges (12 atoms, 600 k-points, spin-polarised): 14 s on 16 vCPUs (AMD EPYC)."]}}